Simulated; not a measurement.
{"property": "core-level binding energies and their shifts (XPS)", "surface": "α-cristobalite SiO₂(101) with 4.9 single silanols per nm²", "species": "What this step leaves on the surface.", "step": "First ligand exchange, on α-cristobalite SiO₂(101) with 4.9 single silanols per nm²: SiMe₃Cl binds at O–H and loses Cl as HCl", "equation": "O–H* + SiMe₃Cl → O–SiMe₃* + HCl", "notation": "A star marks what is bound to the surface. Me is methyl.", "molecules": ["SiMe₃Cl, chlorotrimethylsilane", "HCl, hydrogen chloride"], "structure_from": "r²SCAN+rVV10 in our DFT code relaxed it, after a search with a learned potential. In that functional the step's energy is -0.30 eV, where a negative one is downhill. That doesn't show that the step occurs, and the product may have lower forms.", "series": ["Core levels after a step on several surfaces: SiMe₃Cl binds at X–H and loses Cl as HCl, changing the surface", "Core levels after a step on α-cristobalite SiO₂(101) with 4.9 single silanols per nm²: SiMe₃L binds at O–H and loses L as HL, changing the ligand L", "Core levels after a step on α-cristobalite SiO₂(101) with 4.9 single silanols per nm²: a precursor of Si binds at O–H and loses Cl as HCl, changing the rest of the precursor", "Core levels after a step on α-cristobalite SiO₂(101) with 4.9 single silanols per nm²: SiMe₃Cl binds at O–H and loses L as HL, changing which ligand L reacts"], "slab": "The slab was cut from the bulk crystal, with two sheets of tetrahedra. Its lowest layers are held at the bulk's places, and their cut bonds are capped with H. Its top was annealed with the learned potential PET-MAD-S 1.6, and r²SCAN+rVV10 then chose among several forms. Here its cell has 64 O, 33 Si, 24 H and 3 C in all, on 1.63 nm², which makes 0.61 of the added species per nm².", "definition": "A binding energy is the energy that takes one electron out of that atom's core shell, with the other electrons relaxed and the nuclei held, as in the main line of an X-ray photoelectron spectrum (XPS). It counts from the clean face's vacuum level, with the substrate's own lines held where they are on the clean face, as spectra are aligned in practice. A measured spectrum counts from the sample's Fermi level, and so lies several eV lower, so it's the distances between the lines here, the substrate's included, that compare with one. A shift is this line less the other, so that a positive one is a higher binding energy. Its initial-state part is the change in the depth of the shell's Kohn–Sham level without a hole, and its final-state part is the rest, which is negative where the hole is better screened. Satellites, multiplets and vibrations are left out.", "method": "Plane-wave PAW DFT in VASP 6.6.1, in r²SCAN, HSE06 and PBEsol, all on that one structure, with a cutoff of 450 eV, real-space projectors, Gaussian smearing of 0.05 eV, the Γ point, and the Coulomb kernel cut off across the vacuum. The PAW files are O, Si_GW, H and C. Each energy is the difference of two self-consistent total energies, with and without the hole (ΔSCF). The hole is spherical and has no spin, and the rest of the core is frozen. The runs have no spin. The electron leaves the slab. Our own classical correction turns the thin slab, with a hole in every cell, into a thick solid with one hole. It treats the hole as a charge in a layered dielectric (after Komsa and Pasquarello, Phys. Rev. Lett. 110, 095505, 2013), whose permittivity is the slab's own answer to a field in r²SCAN. With a hole the bands' fillings are held, with few or no empty bands, so VASP's warnings of too few bands and of their order are expected. The energy is minimised until a step gains under 3 meV, or for at most 16 steps (twice, if those still gain over 30), in PBEsol from the ground state's orbitals, and then in each other functional from the last one's. That aims at the state which grows out of the ground state, though where the hole pulls an empty level down, electrons can drift into it. Charges are Bader's, from critic2, and count the hole's own. They're only a rough guide to a shift, since a hole makes its atom's basin swell, and the border between two atoms of one element moves easily. So a species' gain of Bader electrons overstates what the hole draws from the slab, most of all where its atom is bonded to the surface. A bond here is a distance within about 0.4 Å of the sum of two covalent radii. For H that is 0.3 Å, so a line's fragment may be named without an H that bridges to the surface.", "scale": "The calculation gives only differences, so each functional is made to match one measured line of each element, which no shift depends on: Si 2p3/2 at 107.1 eV in SiH4 gas (our estimate from the 107.3 eV that Ozaki et al., 2016 give for Si 2p, which we take for the doublet's centre); C 1s at 290.84 eV in CH4 gas (as given by Wang and Chong, 2025); O 1s at 539.9 eV in H2O gas (as given by Ozaki et al., 2016).", "known_errors": "Our lab check was on OH, water and small molecules on oxides, half of them on TiO₂. r²SCAN missed 14 measured shifts between two lines of one element in one sample by 0.30 eV on average, or 11% of their mean size (HSE06 by 0.31 eV and PBEsol by 0.29 eV), and by 1.1 at most, and had the right sign in 14 of the 14 of 0.2 eV or more. It missed 4 distances between lines of unlike elements by 0.34 eV on average, or 0.16% (HSE06 by 0.26 eV and PBEsol by 0.53 eV), and by 0.5 at most. That met our own marks. It had no case like this one, with such a species on this sort of substrate, so these values' errors may be larger. On the molecules by which we chose the PAW files, r²SCAN's shifts differed on average from those of all-electron PySCF, whose whole core relaxes, by 0.18 eV for Si (7%; 6 molecules; 0.11 eV in the final-state part alone), 0.05 eV for C (1%; 10 molecules; 0.03 eV in the final-state part alone) and 0.03 eV for O (2%; 8 molecules; 0.05 eV in the final-state part alone). In tests on a few insulators and semiconductors, a line moved by 0.03 eV on average and 0.16 at most with the holes twice as far apart, at the same coverage (21 holes, in PBEsol); by 0.03 eV on average and 0.10 at most with a thicker slab (9 holes, in PBEsol); by 0.01 eV on average and 0.08 at most with a finer k-mesh (15 holes, in PBEsol); by 0.03 eV on average and 0.13 at most with a cutoff of 600 eV and exact projectors (9 holes, in r²SCAN). Between our thin slabs of one compound, the distance of the substrate's own lines from each other varies by up to about 0.4 eV (0.7 in SrTiO₃). No shift of a surface species from a free molecule was checked against measurements, and such a one also has the error of the face's vacuum level. The lines are for this coverage, and include the field of the species in the other cells. In three PBEsol tests outside metals, a quarter of the coverage moved a line by 0.14 to 0.37 eV, or 14 to 27% of the species' change to the vacuum level. A line also depends on its structure: bonds 0.02 Å shorter moved one molecule's Hf 4f by 0.22 eV.", "substrate": {"about": "Its own lines are of a hole on one atom near the clean slab's middle, which is only 4 Å under its outermost atoms, moved by their initial-state shifts to the mean of that element's atoms there.", "binding_energy_eV": {"Si 2p3/2": {"r²SCAN": 108.64, "HSE06": 108.69, "PBEsol": 108.4}, "O 1s": {"r²SCAN": 537.97, "HSE06": 537.95, "PBEsol": 537.94}}, "electronic_permittivity_in_the_slab's_middle_in_r²SCAN": 2.2, "change_of_the_vacuum_level_from_the_clean_face's_in_r²SCAN_eV": -0.27}, "lines": [{"line": "Si 2p3/2", "atom": "Si1", "which_is": "Si in C3H9Si, bonded to 3 C, and to O of the surface", "atoms_like_it_with_itself": 1, "bond_lengths_ang": {"C": [1.86, 1.86, 1.86], "surface O": [1.66]}, "height_over_the_clean_face's_outermost_heavy_atom_ang": 1.3, "binding_energy_eV": {"r²SCAN": 106.42, "HSE06": 106.45, "PBEsol": 106.36}, "shifts": [{"from": "the substrate's own line", "eV": {"r²SCAN": -2.22, "HSE06": -2.24, "PBEsol": -2.04}, "initial-state_part_in_r²SCAN_eV": -1.94, "final-state_part_in_r²SCAN_eV": -0.28}, {"from": "free SiMe3Cl's Si bonded to 3 C and Cl", "eV": {"r²SCAN": -0.49, "HSE06": -0.5, "PBEsol": -0.53}, "initial-state_part_in_r²SCAN_eV": -0.01, "final-state_part_in_r²SCAN_eV": -0.48}], "in_r²SCAN": {"bader_charge_without_and_with_the_hole_e": [2.91, 2.19], "species'_gain_of_bader_electrons_with_the_hole": 0.19, "correction_for_the_hole's_images_already_included_eV": 2.2}}, {"line": "C 1s", "atom": "C2", "which_is": "C in C3H9Si, bonded to 3 H and Si", "atoms_like_it_with_itself": 3, "bond_lengths_ang": {"H": [1.09, 1.09, 1.09], "Si": [1.86]}, "height_over_the_clean_face's_outermost_heavy_atom_ang": 1.6, "binding_energy_eV": {"r²SCAN": 289.59, "HSE06": 289.61, "PBEsol": 289.6}, "shifts": [{"from": "free SiMe3Cl's C bonded to 3 H and Si", "eV": {"r²SCAN": -0.56, "HSE06": -0.55, "PBEsol": -0.6}, "initial-state_part_in_r²SCAN_eV": 0.04, "final-state_part_in_r²SCAN_eV": -0.6}], "in_r²SCAN": {"bader_charge_without_and_with_the_hole_e": [-0.81, -1.39], "species'_gain_of_bader_electrons_with_the_hole": 0.06, "range_of_the_like_atoms'_initial-state_shifts_from_this_one_eV": [-0.01, 0.11], "correction_for_the_hole's_images_already_included_eV": 2.23}}, {"line": "O 1s", "atom": "O3", "which_is": "surface O bonded to Si, and to Si of the species", "atoms_like_it_with_itself": 1, "bond_lengths_ang": {"Si": [1.6], "species Si": [1.66]}, "height_over_the_clean_face's_outermost_heavy_atom_ang": -0.3, "binding_energy_eV": {"r²SCAN": 537.41, "HSE06": 537.36, "PBEsol": 537.4}, "shifts": [{"from": "the substrate's own line", "eV": {"r²SCAN": -0.56, "HSE06": -0.59, "PBEsol": -0.54}, "initial-state_part_in_r²SCAN_eV": -0.42, "final-state_part_in_r²SCAN_eV": -0.14}], "in_r²SCAN": {"bader_charge_without_and_with_the_hole_e": [-1.64, -0.92], "correction_for_the_hole's_images_already_included_eV": 2.07}}], "agreement_of_the_functionals": {"shifts_whose_sign_they_agree_on": 4, "shifts_whose_sign_they_disagree_on": 0, "their_mean_span": "0.08 eV, or 9% of the shifts' mean size"}, "clean_face's_top_atoms'_binding_energies_in_r²SCAN_eV": ["O bonded to H and Si, 0.3 Å deep: 538.52", "Si bonded to 4 O, 1.4 Å deep: 108.74", "O bonded to 2 Si, 1.3 Å deep: 538.13", "Si bonded to 4 O, 1.8 Å deep: 108.64", "O bonded to 2 Si, 1.9 Å deep: 538.04", "Si bonded to 4 O, 2.3 Å deep: 108.73", "O bonded to 2 Si, 2.9 Å deep: 537.98", "Si bonded to 4 O, 2.9 Å deep: 108.63"], "structure": {"about": "In Å, with z along the outward normal. The atoms with lines are numbered, and the rest of the species and the slab's nearest atoms follow.", "cell_ang": [[12.857, 0.0, 0.0], [-2.052, 12.692, 0.0], [0.0, 0.0, 22.0]], "atoms": ["Si1 0.00 0.00 0.00", "C2 -1.82 -0.02 0.36", "O3 0.19 0.43 -1.60", "C 0.88 1.31 0.99", "H 0.98 1.00 2.04", "H 1.88 1.48 0.60", "H 0.33 2.26 1.00", "C 0.76 -1.68 0.27", "H 0.72 -1.95 1.32", "H 0.22 -2.45 -0.29", "H 1.80 -1.71 -0.05", "H -2.02 -0.25 1.41", "H -2.29 0.94 0.14", "H -2.34 -0.78 -0.24", "Si 0.10 -0.23 -3.06", "H 0.51 3.25 -0.89", "O 0.66 0.85 -4.13", "O 0.97 -1.59 -3.14", "O -1.41 -0.67 -3.43", "H 3.77 -0.27 -1.18", "O 3.83 0.70 -1.19", "O -0.18 -3.94 -2.59", "O -0.09 3.93 -1.21", "O -3.91 -0.80 -2.59", "O 4.07 -2.66 -1.59", "H -2.39 3.55 -1.24", "O -3.30 3.58 -1.56", "O 2.64 2.25 -2.99", "Si 1.48 2.25 -4.12", "Si 0.86 -3.15 -3.53", "O -2.73 1.54 -3.17", "Si -2.88 -0.02 -3.57", "H 4.97 -2.66 -1.23"]}, "run_times": ["the ground state of a slab in VASP, in PBEsol and then r²SCAN and then HSE06, with its answer to a field (124 atoms): 1,764 s on 16 vCPUs (AMD EPYC).", "a core hole of a slab in VASP, in PBEsol and then r²SCAN and then HSE06, 3 runs (124 atoms): 518 to 696 s each on 16 vCPUs (AMD EPYC, Intel Xeon)."]}